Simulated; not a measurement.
{"material": "Al0.75Sc0.25N with Mg on 18.8% of the cation sites and compensating vacancies on 6.25% of the N sites, stress-free", "series": ["Wurtzites with 9 Mg on cation sites and 3 anion vacancies, in a cell of 48 formula units, stress-free: the host changes", "Al0.75Sc0.25N with 3n Mg on cation sites and n anion vacancies, in a cell of 48 formula units, stress-free: the number n changes", "Al0.75Sc0.25N with 9 X on cation sites and 3 anion vacancies, in a cell of 48 formula units, stress-free: the element X changes"], "method": "Plane-wave PAW DFT in our DFT code, with static nuclei, in a neutral periodic cell of 48 formula units, Al27Sc12Mg9N45. Structures were searched with the learned potential PET-MAD, which also proposed the steps, and relaxed on r²SCAN+rVV10's forces at the k-point (¼, ¼, ¼). Values in r²SCAN, PBEsol and LDA are each relaxed again in that functional, on its own lattice, and HSE06's are single points on the r²SCAN+rVV10 structures. Energies, gaps and charges are taken on four k-points that include Γ, after a search for lower electronic states, which also tries spin in the main method, and in the others if the gap is narrow. A gap is between the last filled and the first empty level there, a defect's included. The smooth cutoff is centred at 570 eV, or 510 eV in HSE06. The cell's size and c/a are free, and it keeps its hexagonal shape. The cations are in one fixed quasi-random arrangement. Coordinations are Hoppe's effective ones, with their weighted bond lengths. The dopants' and vacancies' sites aren't searched again in the reversed state, so it can differ in energy.", "known_errors": ["The checks against measurements give mean differences, for r²SCAN+rVV10 unless another method is named. Our marks were set beforehand. A value's is in brackets, and changes between compositions or stresses have to be within 50% of their size, with 80% going the right way.", "The polarisation, against the remanent one of AlScN, AlBN, AlYN, AlGdN, GaScN and ZnMgO films: 7% off on 15 values (mark 10%); the changes are 37% off; 6 of 6 go the right way. This met our marks.", "The steepest slope of a uniform reversal's energy against its polarisation, in stress-free cells, against alloy films' coercive fields: 4.0 times as large on 9 values (mark 50%). This missed our marks. In clamped AlScN it's 6 times. Films switch by nuclei and moving walls.", "That slope's relative changes, against those of coercive fields: the changes are 39% off; 12 of 14 go the right way. This met our marks.", "Barriers have no measured values. Other dopants weren't checked, nor the effects of vacancies.", "VASP's r²SCAN+rVV10 differs by 1% on 6 barriers (of 228 meV per formula unit on average).", "In undoped crystals, on 24 barriers (of 409 meV per formula unit on average), the differences from the RPA are 3% for r²SCAN+rVV10, 4% for r²SCAN, 8% for PBEsol, 4% for LDA and 2% for HSE06.", "The free path is searched twice, the second time harder, and the lower sound one is kept. ", "Our DFT code warns that the Berry phases' mesh is coarse, but 2×2×4 k-points changed 7 polarisations by 0.2% at most.", "Another quasi-random arrangement of the dopants changed 12 uniform barriers by 4% on average, and 19 meV per formula unit at most."], "starting_state": {"r²SCAN+rVV10": {"a_A": 3.346, "c_A": 4.755, "c_over_a": 1.421, "mean_u": 0.4323, "least_and_most_buckling_of_a_column_A": [-0.08, 0.53], "volume_per_cation_site_A3": 23.05, "by_element": {"Al": {"coordination": 3.9, "bond_A": 1.901, "bader_charge_e": 2.49}, "Mg": {"coordination": 3.3, "bond_A": 2.033, "bader_charge_e": 1.68}, "Sc": {"coordination": 4.0, "bond_A": 2.098, "bader_charge_e": 1.88}, "N": {"coordination": 3.8, "bond_A": 1.952, "bader_charge_e": -2.33}}}, "gap_eV": {"r²SCAN+rVV10": 1.39, "HSE06": 1.98}}, "uniform_reversal": {"by the layered hexagonal structure": {"motion": "Each buckled layer flattens, and buckles the other way.", "no_band_to_a_reversed_state": "In r²SCAN+rVV10 the reversed state had 1 of its 24 columns turn back. It ended with a mean buckling of 0.07 Å the reversed way, 15 columns flat, and its atoms 0.15 Å rms sideways from their sites."}}, "notes_on_the_results": {"doubts": ["In PBEsol, the wurtzite phase had 2 of its 24 columns turn over. It ended with a mean buckling of -0.02 Å, 21 columns flat, and its atoms 0.14 Å rms sideways from their sites.", "In LDA, the wurtzite phase had 2 of its 24 columns turn over. It ended with a mean buckling of -0.01 Å, 21 columns flat, and its atoms 0.14 Å rms sideways from their sites."]}, "run_times": ["one route's r²SCAN+rVV10 relaxations and elastic bands in our DFT code, with starts and steps from PET-MAD (93 atoms): 825 s on 8 vCPUs (Intel Xeon).", "r²SCAN+rVV10 single points in our DFT code, with a search for lower electronic states and Bader charges (93 atoms): 1,611 s on 8 vCPUs (Intel Xeon).", "the phases, bands and saddle relaxed again in r²SCAN, in our DFT code, with steps from PET-MAD (93 atoms): 164 s on 8 vCPUs (AMD EPYC).", "r²SCAN single points in our DFT code, with a search for lower electronic states (93 atoms): 466 s on 8 vCPUs (Intel Xeon).", "the phases, bands and saddle relaxed again in PBEsol, in our DFT code, with steps from PET-MAD (93 atoms): 256 s on 8 vCPUs (Intel Xeon).", "PBEsol single points in our DFT code, with a search for lower electronic states (93 atoms): 138 s on 8 vCPUs (Intel Xeon).", "the phases, bands and saddle relaxed again in LDA, in our DFT code, with steps from PET-MAD (93 atoms): 243 s on 8 vCPUs (Intel Xeon).", "LDA single points in our DFT code, with a search for lower electronic states (93 atoms): 33 s on 8 vCPUs (AMD EPYC).", "HSE06 single points in our DFT code, with a search for lower electronic states (93 atoms): 5,602 s on 16 vCPUs (Intel Xeon)."]}